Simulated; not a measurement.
{"formula": "KGaSb", "space_group": "Pmmn", "property": "band gap", "method": {"name": "HSE06, without phonons or spin–orbit coupling, but for the values that name the coupling", "program": "dft", "known_error": "In our tests HSE06 closed several narrow gaps, of up to 0.3 eV, and an optical one of 0.75 eV. A zero can also be false where the real crystal has a lower symmetry."}, "values": {"band_gap_eV": 0.0, "band_gap_with_spin_orbit_eV": 0.0}, "structure": {"origin_choice": 2, "cell": {"a": 4.961, "b": 5.063, "c": 7.437}, "sites": [["K", "2a", 0.25, 0.25, 0.171], ["Ga", "2b", 0.25, 0.75, 0.5047], ["Sb", "2a", 0.25, 0.25, 0.6811]], "relaxed_in": "r²SCAN+rVV10", "starting_structure": "a calculated one from the Alexandria database"}, "ground_state": {"method": "r²SCAN+rVV10", "program": "dft", "energy_above_hull_meV_per_atom": 50, "band_gap_eV": 0.0, "band_gap_with_spin_orbit_eV": 0.0, "magnetic_order": "none"}, "notes_on_the_results": {"notes": ["When HSE06 is made self-consistent with spin–orbit coupling, there is still no gap."]}, "run_times": {"this_property": ["HSE06 single point with band energies (6 atoms, 96 k-points, bands at 8 k-points): 27 s on 16 vCPUs (Intel Xeon).", "r²SCAN+SOC single point with band energies (6 atoms, 150 k-points, with a search for the band edges over many further k-points): 8 s on 16 vCPUs (Intel Xeon).", "HSE06+SOC single point with band energies (6 atoms, 96 k-points, bands at 1 k-point): 3.4 min on 16 vCPUs (Intel Xeon).", "r²SCAN single point, 2 runs (6 atoms): 13 s (75 k-points) and 15 s (480 k-points) on 4 vCPUs (Intel Xeon).", "r²SCAN single point with band energies (6 atoms, 240 k-points, bands at 220 k-points): 7 s on 16 vCPUs (AMD EPYC).", "Together these used 67 vCPU-minutes."]}}